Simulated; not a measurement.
{"formula": "Ba2Pt", "space_group": "P4_2/mnm", "property": "electric field gradients and quadrupole couplings", "method": {"name": "r²SCAN", "program": "dft", "known_error": "These runs use's own PAW data, which differ from the ground state's."}, "notes": ["The gradients are for atoms at rest. Vzz is the tensor's principal value of largest size. A coupling is the size of eQVzz/h, for the isotope's tabulated quadrupole moment Q (Stone, IAEA, INDC(NDS)-0833, 2021).", "Spin–orbit coupling is left out, which can move the gradients at and beside Pt. In our tests it moved some heavy elements' by next to nothing, and Bi's in Bi₂Se₃ by over half.", "We haven't compared a gradient at Pt with measurement, so the known error doesn't cover it."], "caution": "Some of these results are doubtful; see the notes after them.", "values": {"sites": {"Ba": {"Vzz_1e21_V_per_m2": 5.38, "asymmetry": 0.71, "isotope": "137Ba", "quadrupole_coupling_size_MHz": 30.7, "highest_NQR_line_MHz": 16.6}, "Pt": {"Vzz_1e21_V_per_m2": 6.08, "asymmetry": 0.78, "Vzz_axis": "along c"}}}, "structure": {"cell": {"a": 7.509, "c": 4.646}, "sites": [["Ba", "4f", 0.2998, 0.2998, 0], ["Pt", "2a", 0, 0, 0]], "relaxed_in": "r²SCAN", "starting_structure": "a calculated one from the Alexandria database"}, "ground_state": {"method": "r²SCAN", "program": "dft", "energy_above_hull_meV_per_atom": 0, "magnetic_order": "none"}, "notes_on_the_results": {"notes": ["By Löwdin's projections in the DFT code, Pt's d orbitals hold 9.21 electrons, and dxy + dx²−y² − (dxz + dyz)/2 − dz² is −0.01, with z along the axis of Vzz. These counts move charge from anions to cations, so they compare only between sites with like neighbours, and to about 0.03 electron. A positive imbalance makes Vzz more positive, but uneven p orbitals, which aren't counted, often outweigh it.", "The gradient at Pt is what is left of large parts that cancel.", "At Ba, a coarser mesh of k-points may change the gradient by up to a quarter, or by 0.04 × 10²¹ V/m² where it is small.", "The remaining notes are on the crystal's structure and ground state.", "The crystal's relaxation began in space group Pnnm with 6 atoms in the primitive cell, and ended within 0.03 Å of the higher symmetry of space group P4_2/mnm."]}, "run_times": {"this_property": ["r²SCAN single point with electric field gradients (6 atoms, 1,536 k-points): 60 s on 4 vCPUs (Intel Xeon).", "r²SCAN single point with electric field gradients on a coarser k-mesh as a check (6 atoms, 720 k-points): 66 s on 4 vCPUs (Intel Xeon).", "r²SCAN single point (6 atoms, 350 k-points): 14 s on 4 vCPUs (AMD EPYC).", "Together these used 9.3 vCPU-minutes."]}}